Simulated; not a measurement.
{"formula": "Si", "space_group": "Fd-3m", "property": "a dopant's or impurity's charge states, levels and formation energy", "of": {"defect": "Sn on Si's site"}, "series": ["Guests on Si's site in Si (Fd-3m)", "Sn on Si's site in different crystals"], "results": {"r²SCAN": {"method": {"name": "r²SCAN supercell at one k-point, searched from several starting structures in PBEsol, corrected for its size, and set against HSE06's band edges, with the energies of the states that are stable or nearly so from a larger supercell of 128 atoms at four k-points", "program": "VASP 6.6.1 for the supercells and the alignment of the band edges, and our DFT code for the host's permittivities, gap in HSE06 and competing phases, with our own scripts for the search, the relaxations and the size correction", "known_error": "As it's run here, against 16 measured levels of s and p elements on a site (12 in Si or Ge), this method was 0.09 eV off on average, or 7% of the gap (34% at worst), where guessing mid-gap is 31% off. That passed our mark. It gave no value for 2 more. The tests of the method as it's run here weren't blind: the calculation, and our rules for which values count, were refined after results on those cases had been seen, though nothing was fitted to them. Formation energies were checked only for 8 interstitial 3d metals in Si, and were 0.43 eV (16%) from measured ones on average, and mostly too low.", "formation_energies": "They are VASP's, all raised by 0.01 eV, which is our DFT code's difference from it on single points at a charge of 0, each with its own elements. That is because VASP's PAW files here are lighter."}, "values": {"host_band_gap_in_HSE06_eV": 1.14, "stable_charges": [0], "transition_levels": [], "formation_energy_with_fermi_level_at_valence_band_top_eV": {"0": 0.66}, "formation_energy_with_fermi_level_in_mid_gap_eV": 0.66, "growth_for_these_energies": {"favours_the_defect": "most", "chemical_potentials_from_elements_at_0_K_eV": {"Sn": 0.0, "Si": 0.0}, "in_equilibrium_with": ["elemental Sn"]}}, "bader_charges": {"method": "Bader's partition of r²SCAN's density in our DFT code, on VASP's structures and spins, in units of e. They are usually much smaller than formal charges.", "doubt": "For this defect, or for many in silicon, our DFT code warned of the partition, or left some electrons in basins without a nucleus. So all these charges may be far off.", "by_the_cell's_charge": {"0": {"guest": 0.15, "atom_that_it_replaces": 0.0, "nearest_neighbours": [{"element": "Si", "count": 4, "mean_charge": -0.09, "in_the_perfect_crystal": 0.0}]}}}, "second_code": {"method": "Our DFT code repeated the stable states in r²SCAN as single points on VASP's structures and spins, with its own PAW files and its own energies of the elements. It then searched each for a lower electronic state, with the spin free and the atoms held. The structures, the band edges, any change in a larger supercell and any hydrogen-like estimate are taken from the first calculation, so those aren't checked.", "formation_energy_from_the_elements_in_mid_gap": {"VASP_eV": 0.65, "dft_eV": 0.66, "difference_as_percent": 1.7}, "search_by_charge": {"0": "It found no state more than 0.05 eV lower."}}}, "HSE06": {"method": {"name": "HSE06 supercell at one k-point, with the atoms relaxed from where r²SCAN left them after a search in PBEsol, and corrected for its size, with r²SCAN's changes of energy in a larger supercell of 128 atoms at four k-points", "program": "Our DFT code, after the semilocal runs in VASP 6.6.1, with our own scripts for the search, the relaxations and the size correction", "known_error": "As it's run here, against 18 measured levels of s and p elements on a site (13 in Si or Ge), this method was 0.08 eV off on average, or 9% of the gap (36% at worst), and mostly too high, where guessing mid-gap is 32% off. That passed our mark. The tests of the method as it's run here weren't blind: the calculation, and our rules for which values count, were refined after results on those cases had been seen, though nothing was fitted to them."}, "values": {"host_band_gap_eV": 1.14, "stable_charges": [0], "transition_levels": []}}, "DD-RSH-CAM": {"method": {"name": "DD-RSH-CAM supercell at one k-point, with the atoms relaxed from where r²SCAN left them after a search in PBEsol, and corrected for its size, with r²SCAN's changes of energy in a larger supercell of 128 atoms at four k-points", "program": "Our DFT code, after the semilocal runs in VASP 6.6.1, with our own scripts for the search, the relaxations and the size correction", "known_error": "As it's run here, against 16 measured levels of s and p elements on a site (13 in Si or Ge), this method was 0.10 eV off on average, or 10% of the gap (42% at worst), and mostly too high, where guessing mid-gap is 31% off. That passed our mark. It gave no value for 2 more. The tests of the method as it's run here weren't blind: the calculation, and our rules for which values count, were refined after results on those cases had been seen, though nothing was fitted to them."}, "values": {"host_band_gap_eV": 1.09, "stable_charges": [0], "transition_levels": []}}}, "agreement": "The functionals r²SCAN, HSE06 and DD-RSH-CAM agree that this defect stays neutral, with no donor or acceptor level. These results aren't independent: the hybrids start from r²SCAN's structures and spins, or from each other's, and try no other charge, and r²SCAN takes HSE06's band edges.", "formation_energy_from_the_elements_in_mid_gap": {"about": "The guest comes from its element at 0 K, and any atom that it replaces returns to its own, so no compound limits their chemical potentials. The Fermi level is in the middle of HSE06's gap, and each method has its own lowest charge there. The elements have r²SCAN's structures and magnetic orders in each method, but for weak moments and moves worth under 0.05 eV, and any change that r²SCAN found in a larger supercell is added in each. Unless it's noted otherwise, the r²SCAN and rev-vdW-DF2 values are VASP's, shifted by our DFT code's difference from it on single points in r²SCAN. The HSE06 value comes from the same code and supercells as its levels, with no dispersion forces. The rev-vdW-DF2 value comes from single points in VASP on r²SCAN's structures and spins, at each charge within 0.5 eV of the lowest in r²SCAN. HSE06's and rev-vdW-DF2's formation energies haven't been checked against measurements.", "r²SCAN": {"program": "VASP, shifted towards our DFT code", "charge": 0, "energy_eV": 0.66}, "HSE06": {"program": "our DFT code", "charge": 0, "energy_eV": 0.64, "by_charge_with_fermi_level_at_valence_band_top_eV": {"0": 0.64}}, "rev-vdW-DF2": {"program": "VASP, shifted towards our DFT code", "charge": 0, "energy_eV": 0.7}, "agreement": {"on_the_sign": "they agree", "spread_eV": 0.06, "spread_as_percent_of_the_mean_size": 9}}, "explaining_quantities": {"about": "These are for the first supercell, and the charges that came out stable, except those whose energy is only an estimate. Each functional relaxes from the last one's structure, and stops once it's predicted to gain under 8 meV more (16 in r²SCAN, after its first step), so distances may be a few hundredths of an Å off its own minimum, or still the last one's. One k-point can split bonds that should be equal, by as much as 6% for a soft centre in a narrow gap, and so a splitting of that size doesn't show a real distortion. A guest's move off its site may be false too. Orbitals are Kohn–Sham ones at the supercell's one k-point, which misses the band edges, and count from that functional's own valence-band top with no correction for the cell's charge, so they aren't transition levels. The nearest atoms needn't all be bonded.", "host_band_edges_on_r²SCAN's_structure_with_the_mean_potentials_aligned": {"r²SCAN": {"valence_band_top_eV": 0.0, "conduction_band_bottom_eV": 0.79}, "HSE06": {"valence_band_top_eV": -0.26, "conduction_band_bottom_eV": 0.88}}, "host_static_permittivity_in_r²SCAN_principal_values": [11.7, 11.7, 11.7], "r²SCAN": {"moments_and_shares": "within VASP's atomic spheres", "nearest_atoms_of_the_replaced_atom_Å": {"Si": [2.35, 2.35, 2.36, 2.36]}, "by_charge": {"0": {"no_atom_moved_in_this_functional": true, "nearest_atoms_Å": {"Si": [2.52, 2.52, 2.52, 2.52]}, "guest_off_its_site_Å": 0.02, "largest_move_of_a_host_atom_Å": 0.18, "the_cell's_moment_μB": 0, "highest_filled_orbital": {"eV": -0.11, "percent_on_the_guest": 7}, "lowest_empty_orbital": {"eV": 1.17, "percent_on_the_guest": 3}}}}, "HSE06": {"moments_and_shares": "Hirshfeld's and Voronoi's, in our DFT code", "nearest_atoms_of_the_replaced_atom_Å": {"Si": [2.35, 2.35, 2.36, 2.36]}, "by_charge": {"0": {"no_atom_moved_in_this_functional": true, "nearest_atoms_Å": {"Si": [2.52, 2.52, 2.52, 2.52]}, "guest_off_its_site_Å": 0.02, "largest_move_of_a_host_atom_Å": 0.18, "the_cell's_moment_μB": 0, "highest_filled_orbital": {"eV": -0.17, "percent_on_the_guest": 4}, "lowest_empty_orbital": {"eV": 1.55, "percent_on_the_guest": 1}}}}, "DD-RSH-CAM": {"moments_and_shares": "Hirshfeld's and Voronoi's, in our DFT code", "nearest_atoms_of_the_replaced_atom_Å": {"Si": [2.35, 2.35, 2.36, 2.36]}, "by_charge": {"0": {"no_atom_moved_in_this_functional": true, "nearest_atoms_Å": {"Si": [2.52, 2.52, 2.52, 2.52]}, "guest_off_its_site_Å": 0.02, "largest_move_of_a_host_atom_Å": 0.18, "the_cell's_moment_μB": 0, "highest_filled_orbital": {"eV": -0.16, "percent_on_the_guest": 4}, "lowest_empty_orbital": {"eV": 1.49, "percent_on_the_guest": 1}}}}}, "structure": {"host": {"relaxed_in": "r²SCAN", "relaxed_by": "our DFT code", "origin_choice": 2, "cell": {"a": 5.444}, "sites": [["Si", "8a", 0.125, 0.125, 0.125]], "starting_structure": "a measured one from the Crystallography Open Database"}, "defect_in_r²SCAN": {"supercell_vectors_Å": [[8.167, -8.167, 0.0], [8.167, 0.0, 8.167], [0.0, -8.167, 8.167]], "the_16_nearest_atoms_from_the_guest_by_charge_Å": {"0": [["Si", -1.45, 1.44, 1.47], ["Si", 1.44, -1.45, 1.47], ["Si", 1.47, 1.46, -1.44], ["Si", -1.47, -1.47, -1.44], ["Si", 0.0, 2.74, -2.72], ["Si", 2.74, 0.0, -2.72], ["Si", -0.01, -2.75, -2.72], ["Si", -2.75, 0.0, -2.72], ["Si", 2.74, -2.74, 0.03], ["Si", -2.74, 2.74, 0.03], ["Si", 2.74, 2.74, 0.03], ["Si", -2.75, -2.74, 0.03], ["Si", 0.0, 2.74, 2.76], ["Si", 2.74, 0.0, 2.76], ["Si", -0.01, -2.74, 2.76], ["Si", -2.74, -0.01, 2.76]]}}}, "notes": {"on all the methods": ["Charges from +2 to −2 were calculated, in a supercell of 54 atoms whose images lie 11.5 Å apart. There, at one mean-value k-point, away from Γ, VASP relaxed 19 defect structures with PBEsol, and then, with r²SCAN, the best at each charge that the defect held. A relaxation stops, often at its first step in the second functional, once it is predicted to gain under 4 meV more in the first or 8 meV in the second (16 after its first step), and that gain is counted. One that runs out of steps may have up to 50 meV left. The size correction (after Kumagai and Oba) uses a static permittivity of 11.7. Of the structures in PBEsol, 4 began from random distortions, at a charge of 0. Where PBEsol left other forms near the best there, the lowest few were relaxed in r²SCAN too. That stage found no clearly lower state that is counted.", "At a charge of 0, it has 4 Si at 2.52 Å, where Si had 4 Si at 2.36 Å.", "Only the nearest neighbours are listed, so longer bonds may be left out.", "Every value leaves out spin–orbit coupling, which in r²SCAN narrows the host's gap by 0.02 eV (2%).", "The host was relaxed with its symmetry kept. On a coarser k-mesh that both codes took, VASP's gap with the supercell's PAW files differs from our DFT code's in HSE06 by +0.010 eV (+0.9%), and in DD-RSH-CAM by +0.034 eV (+3.1%).", "DD-RSH-CAM's share of exact exchange comes from the electronic permittivity in r²SCAN, and wasn't made self-consistent. Fitted to the screening in the random-phase approximation on r²SCAN's bands, its inverse range is 1.23 Å⁻¹.", "The search can still miss a lower structure. In 91 settled defects of a random sample, twelve further random starting structures at each charge that they held lowered the least energy at some Fermi level by over 0.1 eV in 11, in r²SCAN's first supercell. The median of those falls was 0.4 eV (17% of the gap), and the largest 1.9 eV. Counting unstable charges too, 27 of 424 states fell by over 0.1 eV. This record's values include no such further random structures.", "To scale any error here, 0.1 eV is 8.8% of this crystal's gap in HSE06. The tests and other runs of ours that the methods' notes cite mostly used earlier builds of the programs."], "on r²SCAN": ["Aligned by the mean electrostatic potential, HSE06's valence-band top lies 0.26 eV below r²SCAN's, and its conduction-band bottom 0.09 eV above r²SCAN's, whose gap is 0.79 eV with the supercell's settings. Unless it is said below, a deep level stays put while those edges move, so its depth changes by that edge's shift.", "With r²SCAN, VASP also relaxed the states that are stable or nearly so in a larger supercell, of 128 atoms whose images lie 15.4 Å apart, and corrected them likewise. That changed their energies by −0.06 eV at 0. In that cell they and the perfect crystal were last relaxed with four k-points in place of one, which by itself changed their energies by up to 0.01 eV. The results include those changes, while the structures are the first cell's. Any other charge takes the change of the nearest one that was repeated. Counting from the valence-band top, the first cell alone gave no level in the gap.", "The defect is neutral at every Fermi level, with no level in the gap.", "The chemical potentials rest on energies at 0 K in r²SCAN, by our DFT code, of the elements, the host and any competing phases, each relaxed within its symmetry and searched for lower magnetic states in small cells. Those phases were picked from lists of known and predicted crystals by earlier calculations and learned potentials' estimates, so one may have been missed. Unmeasured cells that seem to be only the host with a little of the guest weren't counted."], "on HSE06": ["Our DFT code then relaxed the perfect cell and one of the defect's structures in HSE06, on the same lattice. The perfect cell's atoms hardly moved. The valence-band top is the perfect cell's highest level, moved by HSE06's step from its k-point to the true top, and the gap of 1.1 eV is HSE06's by our DFT code.", "At each structure's end our DFT code searched for a lower electronic state, with the net spin free. The atoms were held in that search, so it can miss a state that is lower only once they have moved. For the states that count it found none more than 0.03 eV lower.", "With r²SCAN, VASP also relaxed the states that are stable or nearly so in a larger supercell, of 128 atoms whose images lie 15.4 Å apart, and corrected them likewise. That changed their energies by −0.06 eV at 0. In that cell they and the perfect crystal were last relaxed with four k-points in place of one, which by itself changed their energies by up to 0.01 eV. HSE06 wasn't run in that cell, and its energies at those charges are given the same changes. Any other charge takes the change of the nearest one that was repeated.", "The defect is neutral at every Fermi level, with no level found in the gap. No positive state was found to be stable in the gap. No negative state was found to be stable in the gap.", "Counting from the valence-band top, the study from r²SCAN's energies, in the same gap, has no level in the gap.", "The defect's own relaxation in HSE06 gained 0.00 eV at 0."], "on DD-RSH-CAM": ["Our DFT code then relaxed the perfect cell and one of the defect's structures in DD-RSH-CAM, on the same lattice. The perfect cell's atoms hardly moved. The valence-band top is the perfect cell's highest level, moved by DD-RSH-CAM's step from its k-point to the true top, and the gap of 1.1 eV is DD-RSH-CAM's by our DFT code. DD-RSH-CAM's share of exact exchange falls from 100% at short range to 8% at long range, which is the inverse of the crystal's electronic permittivity, and is half way between at 0.4 Å.", "At each structure's end our DFT code searched for a lower electronic state, with the net spin free. The atoms were held in that search, so it can miss a state that is lower only once they have moved. For the states that count it found none more than 0.03 eV lower.", "With r²SCAN, VASP also relaxed the states that are stable or nearly so in a larger supercell, of 128 atoms whose images lie 15.4 Å apart, and corrected them likewise. That changed their energies by −0.06 eV at 0. In that cell they and the perfect crystal were last relaxed with four k-points in place of one, which by itself changed their energies by up to 0.01 eV. DD-RSH-CAM wasn't run in that cell, and its energies at those charges are given the same changes. Any other charge takes the change of the nearest one that was repeated.", "The defect is neutral at every Fermi level, with no level found in the gap. No positive state was found to be stable in the gap. No negative state was found to be stable in the gap.", "Counting from the valence-band top, the study from r²SCAN's energies, in HSE06's gap of 1.1 eV, has no level in the gap.", "The defect's own relaxation in DD-RSH-CAM gained 0.00 eV at 0."]}, "run_times": ["HSE06 single point, with a search for lower states, in our DFT code (54 atoms): 11 s on one H100.", "HSE06 relaxation, with a search for lower states, in our DFT code (54 atoms): 17 s on one H200.", "HSE06 band edges of the host in our DFT code (2 atoms): 4 s on 16 vCPUs (AMD EPYC).", "HSE06 relaxation, with a search for lower states, in our DFT code (54 atoms): 14 s on one H100.", "DD-RSH-CAM single point, with a search for lower states, in our DFT code (54 atoms): 16 s on one H100.", "DD-RSH-CAM relaxation, with a search for lower states, in our DFT code, 2 runs (54 atoms): 11 to 22 s each on one H100.", "DD-RSH-CAM band edges of the host in our DFT code (2 atoms): 5 s on 16 vCPUs (AMD EPYC).", "HSE06 single point of a reference in our DFT code, 2 runs (2 atoms): 7 to 12 s each on 8 vCPUs (AMD EPYC).", "r²SCAN single point, with a search for lower states, in our DFT code, 2 runs (54 atoms): 32 to 59 s each on 8 vCPUs (AMD EPYC).", "r²SCAN single point of a reference in our DFT code, 2 runs (2 atoms): 3 to 6 s each on 8 vCPUs (AMD EPYC)."]}